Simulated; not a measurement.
{"formula": "YCoGe", "space_group": "P4/nmm", "property": "electric field gradients and quadrupole couplings", "method": {"name": "r²SCAN", "program": "dft", "known_error": "In our tests on 74 crystals, none a known magnet or with a U, 83 quadrupole couplings lay typically 10% from the measured ones, but small ones can be far off, and in four salts with nearly degenerate d orbitals Fe's Mössbauer splittings were mostly 1.6 to 3 times too large."}, "notes": ["The gradients are for atoms at rest. Vzz is the tensor's principal value of largest size. A coupling is the size of eQVzz/h, for the isotope's tabulated quadrupole moment Q (Stone, IAEA, INDC(NDS)-0833, 2021).", "The remaining notes are on the crystal's structure and ground state.", "r²SCAN puts the magnetic metals Cr, Fe and Co too low in energy beside many of their compounds, so one that has been made can seem unstable, most of all where that element is among its competing phases.", "r²SCAN can give a metal moments that are too large, or that the real one lacks, and can choose the wrong order."], "caution": "Some of these results are doubtful; see the notes after them.", "values": {"sites": {"Y": {"Vzz_1e21_V_per_m2": 0.89, "asymmetry": 0.09}, "Co": {"Vzz_1e21_V_per_m2": -2.88, "asymmetry": 0.29, "Vzz_axis": "at 71° to its shortest bond (to Ge)", "isotope": "59Co", "quadrupole_coupling_size_MHz": 29.2, "highest_NQR_line_MHz": 6.21}, "Ge": {"Vzz_1e21_V_per_m2": 1.28, "asymmetry": 0.74, "isotope": "73Ge", "quadrupole_coupling_size_MHz": 6.05, "highest_NQR_line_MHz": 0.962}}}, "structure": {"origin_choice": 2, "cell": {"a": 4.19, "c": 6.354}, "sites": [["Y", "2c", 0.25, 0.25, 0.3051], ["Co", "2a", 0.75, 0.25, 0], ["Ge", "2c", 0.25, 0.25, 0.7968]], "relaxed_in": "r²SCAN", "starting_structure": "a calculated one from the Open Quantum Materials Database"}, "ground_state": {"method": "r²SCAN", "program": "dft", "energy_above_hull_meV_per_atom": 7, "magnetic_order": "antiferromagnetic"}, "notes_on_the_results": {"notes": ["By Löwdin's projections, Co's d orbitals hold 7.85 electrons, and dxy + dx²−y² − (dxz + dyz)/2 − dz² is −0.09, with z along the axis of Vzz. These counts move charge from anions to cations, so they compare only between sites with like neighbours, and to about 0.03 electron. A positive imbalance makes Vzz more positive, but uneven p orbitals, which aren't counted, often outweigh it.", "At Y and Ge, a coarser mesh of k-points may change the gradient by up to a quarter, or by 0.04 × 10²¹ V/m² where it is small.", "The gradients are those of the magnetic state, whose order, uneven filling of the orbitals or slight distortion can give a site a gradient or an asymmetry that the structure's symmetry forbids. Where it makes a site's atoms differ, the largest is given. Vzz runs from −0.51 to +0.89 at Y and from −0.58 to +1.28 at Ge. An NQR line leaves out the hyperfine field of that order, which would split it.", "The remaining notes are on the crystal's structure and ground state.", "In its magnetic order, a distortion strains the crystal by up to 0.2% and shifts atoms by up to 0.04 Å, which is averaged out in the structure that is given."]}, "run_times": {"this_property": ["r²SCAN single point with electric field gradients, 2 runs (24 atoms, spin-polarised): 68 s (216 k-points) and 1.8 min (448 k-points) on 16 vCPUs (AMD EPYC).", "r²SCAN single point (24 atoms, 256 k-points, spin-polarised): 2.0 min on 16 vCPUs (AMD EPYC).", "Together these used 79 vCPU-minutes."]}}